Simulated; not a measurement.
{"material": "amorphous Ge₃₂Sb₂₉Te₂₉Se₁₀", "nominal_atomic_percent": {"Ge": 32.0, "Sb": 29.0, "Se": 10.0, "Te": 29.0}, "how_its_cells_were_made": "A learned potential (a NEP) cooled 6 melts of about 100 atoms (starting temperature 1200 K) at 0.7 K/ps, under 0.3 GPa, and another, PET-MAD, annealed them. VASP, in r²SCAN+rVV10 without spin, then relaxed each glass's atoms and volume at 0 K. The melts were cooled under a load, which was chosen to bring six trial glasses near their measured densities. So fast a quench leaves more disorder than a real glass has, and the composition may really crystallise or unmix.", "cell": "Number 3 of 6. One cell's values scatter about the glass's.", "atoms_in_the_cell": {"Ge": 31, "Sb": 28, "Se": 10, "Te": 28}, "structure": {"method": "A learned potential's quench, last relaxed in r²SCAN+rVV10 by our DFT code.", "cubic_cell_side_angstrom": 14.327, "positions_angstrom": {"Ge": [[10.6, 14.24, 1.12], [3.72, 2.45, 13.76], [13.04, 9.66, 11.88], [1.1, 4.12, 4.37], [8.11, 8.92, 3.63], [10.02, 8.31, 13.57], [9.81, 12.02, 1.94], [1.04, 3.1, 9.38], [13.91, 0.21, 11.96], [10.08, 0.43, 12.88], [9.66, 3.5, 10.63], [12.22, 6.26, 11.43], [12.8, 2.61, 6.05], [12.93, 3.04, 8.52], [3.45, 10.37, 9.46], [4.21, 4.49, 10.76], [4.98, 9.43, 6.36], [1.88, 8.75, 12.55], [1.86, 3.14, 2.24], [3.66, 7.92, 9.59], [6.14, 11.63, 6.82], [9.36, 10.27, 5.43], [6.43, 3.59, 6.92], [9.94, 10.83, 14.03], [11.19, 6.05, 13.79], [1.09, 7.6, 9.36], [0.33, 6.95, 11.58], [1.3, 1.56, 13.41], [6.39, 9.94, 12.4], [4.45, 1.02, 8.75], [3.92, 9.34, 4.09]], "Sb": [[9.59, 11.5, 9.32], [2.71, 5.9, 5.51], [3.51, 11.86, 3.33], [2.91, 0.6, 2.46], [7.62, 2.33, 3.39], [10.15, 3.71, 0.49], [4.79, 5.65, 3.41], [12.16, 0.65, 9.61], [5.68, 11.55, 1.36], [5.07, 13.45, 5.15], [8.65, 12.47, 6.76], [11.34, 11.46, 4.06], [9.46, 1.39, 8.81], [7.22, 9.9, 9.73], [0.85, 12.62, 7.74], [12.45, 8.93, 3.43], [14.07, 0.07, 3.6], [13.92, 8.75, 6.05], [11.78, 5.45, 8.85], [11.53, 0.37, 5.08], [9.48, 6.38, 6.47], [13.25, 9.1, 0.54], [14.32, 6.18, 7.39], [7.91, 6.89, 8.92], [1.77, 11.27, 11.35], [1.74, 13.45, 0.2], [1.59, 7.98, 3.98], [5.34, 7.03, 7.55]], "Se": [[10.64, 1.6, 2.87], [7.29, 7.08, 5.12], [4.81, 2.26, 11.67], [2.75, 10.15, 7.17], [12.63, 13.4, 7.51], [6.48, 1.18, 7.34], [10.96, 8.44, 11.23], [3.23, 14.04, 6.91], [7.94, 11.76, 13.22], [7.64, 12.21, 3.01]], "Te": [[3.92, 12.43, 12.8], [13.04, 13.03, 1.26], [12.84, 4.67, 4.37], [13.83, 9.81, 9.17], [4.94, 3.0, 4.4], [1.04, 1.98, 5.91], [3.36, 3.64, 8.2], [10.65, 8.97, 7.3], [11.76, 11.98, 12.39], [4.14, 7.5, 12.15], [8.35, 2.61, 12.92], [5.29, 0.9, 0.93], [1.71, 9.35, 0.73], [13.51, 6.26, 0.64], [8.95, 3.35, 5.77], [10.26, 7.27, 3.02], [7.83, 4.7, 1.88], [1.48, 0.55, 10.0], [7.56, 7.67, 13.37], [12.06, 2.29, 12.39], [3.32, 4.94, 0.98], [7.14, 4.29, 9.71], [14.03, 2.68, 0.9], [5.41, 12.17, 9.39], [1.33, 4.42, 11.75], [0.55, 12.02, 4.94], [8.34, 13.85, 10.55], [5.3, 8.7, 1.94]]}}, "density": {"method": "The volume that VASP's r²SCAN+rVV10 gave after the learned potential's quench.", "known_error": "It was about 4% under the measured density in 32 chalcogenide glasses and films.", "g_per_cm3": 5.66}, "thermal_conductivity": {"method": "Calculated by the harmonic theory of Allen and Feldman, in r²SCAN+rVV10 without spin, by our plane-wave PAW DFT code. That relaxed the cell's atoms again at its volume, to 0.003 eV/Å, and found its force constants by perturbation theory, at 300 eV and Γ. They were interpolated to 4×4×4 wavevectors. The long-ranged forces of the Born charges are left out in this cell, where the filled and empty levels at that k-point, which may be a defect's, lie within 0.5 eV, and the levels there are smeared by 0.05 eV. A mode's diffusivity sums its couplings to the others by the heat flux, and we gave that sum's delta function a Gaussian's standard deviation of 0.33 meV, which is four spacings of the lower half of the modes. The modes have Bose–Einstein statistics, and the structure is frozen at every temperature. Anharmonicity, the long free paths of sound waves, any electrons' heat and a film's interfaces are left out.", "known_error": "It usually reads low, and it failed its check on changes. For about 35 chalcogenide glasses and films at room temperature, it gave a median of about 0.75 of the measured value, and 0.6 to 1.15 for eight in ten. Most bulk selenides read about 0.7, as did Ge₂Sb₂Te₅, the best-measured film, while one laboratory's films and two Te-rich glasses mostly read high. It followed the changes among bulk Ge–Ga–Se glasses, but among like tellurides it did worse than assuming none. Other temperatures are unchecked, and many such glasses soften or crystallise below 600 K.", "at_300_k_w_per_m_k": 0.168, "along_x_y_and_z_at_300_k_w_per_m_k": [0.167, 0.15, 0.188], "by_temperature_w_per_m_k": {"100 K": 0.156, "150 K": 0.163, "200 K": 0.166, "250 K": 0.168, "300 K": 0.168, "400 K": 0.169, "500 K": 0.17, "600 K": 0.17}}, "run_times": ["r²SCAN+rVV10 relaxation, perturbation theory and Allen–Feldman sums in our DFT code (97 atoms): 926 s on 16 vCPUs (AMD EPYC)."]}